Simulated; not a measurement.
{"formula": "Sr4BiI5", "space_group": "C2/m", "property": "point defect", "of": {"defect": "Li on Sr's site", "site": ["Sr", "4i", 0.4955, 0, 0.7559]}, "method": {"name": "r²SCAN+rVV10 supercell at one k-point, searched from several starting structures in PBEsol, corrected for its size, and set against HSE06's band edges", "program": "VASP 6.6.1, with our DFT code for the band edges and the permittivity, and pydefect 0.10.1 for the correction", "known_error": "Twenty-four acceptors' levels were 0.26 eV from measured ones on average, and mostly too deep, and localised holes were up to 0.8 eV too deep; formation energies were 0.5 eV off for Schottky and Frenkel pairs, nearly all in halides, and a like calculation of neutral oxygen vacancies was 0.8 eV off."}, "notes": ["Only the nearest neighbours are listed, so longer bonds may be left out.", "The remaining notes are on the crystal's structure and ground state.", "Without spin–orbit coupling, the gap in r²SCAN+rVV10 of a compound of Pb, Bi or Po can be far wider than the real one, as it is in PbTe and Bi₂Te₃.", "With spin–orbit coupling a gap in r²SCAN+rVV10 is usually too narrow, so it needn't be nearer the real one than the gap without."], "caution": "Some of these results are doubtful; see the notes after them.", "structure": {"cell": {"a": 20.584, "b": 4.78, "c": 9.294, "beta": 106.03}, "sites": [["Sr", "4i", 0.1651, 0, 0.1063], ["Sr", "4i", 0.4955, 0, 0.7559], ["Bi", "2a", 0, 0, 0], ["I", "2c", 0, 0, 0.5], ["I", "4i", 0.3322, 0, 0.1509], ["I", "4i", 0.3278, 0, 0.6485]], "relaxed_in": "r²SCAN+rVV10", "starting_structure": "a calculated one from the Open Quantum Materials Database"}, "values": {"host_band_gap_eV": 1.99, "stable_charges": [0, -1], "further_charges_may_be_stable": true, "transition_levels": [{"charges": "0/-1", "above_valence_band_eV": 0.56, "below_conduction_band_eV": 1.42, "kind": "hole localised at the defect"}], "formation_energy_with_fermi_level_at_valence_band_top_eV": {"0": 0.97, "-1": 1.53}, "formation_energy_with_fermi_level_in_mid_gap_eV": 0.54, "growth_for_these_energies": {"favours_the_defect": "most", "chemical_potentials_from_elements_at_0_K_eV": {"Li": -0.87, "Sr": -1.92}, "in_equilibrium_with": ["the phases into which the crystal would decompose, in its place", "solid SrI₂ from the Materials Project", "solid Sr₃BiI₃ from Alexandria", "solid SrBiI from Alexandria", "solid LiSrBi from the Materials Project"]}, "unpaired_electrons": {"0": 1, "-1": 0}, "capture_of_a_carrier": {"charge_before": 0, "captures": "electron", "zero_phonon_line_eV": 1.42, "relaxation_energy_eV": 0.35, "mean_phonon_energy_meV": 16, "huang_rhys_factor": 21.9, "classical_barrier_to_nonradiative_capture_eV": 0.81, "emission_peak_if_radiative_eV": 1.07, "emission_width_at_300_K_eV": 0.32}}, "ground_state": {"method": "r²SCAN+rVV10", "program": "our DFT code", "energy_above_hull_meV_per_atom": 7, "magnetic_order": "none"}, "repeats": [{"of": "the study of a defect", "report": ["With r²SCAN+rVV10, our DFT code recomputed the charge states that are stable or nearly so, on VASP's structures, with its own PAW files and elemental energies. The conditions of growth, the permittivity and HSE06's shift of the band edges weren't recomputed. Our DFT code's orbitals weren't examined, so VASP's runs decide which states count, and which of them move with a band edge. VASP's values are in brackets. Counting from the valence-band top, it has (0/−1) at 0.55 eV (0.56 eV). The defect's formation energy in mid-gap is 0.57 eV (0.54 eV), and its emission peaks at 1.06 eV (1.07 eV). The band is 0.33 eV wide (0.32 eV) at 300 K, but that keeps the phonons' energy from VASP's forces. The light is that of the transition that was picked from VASP's levels, and its relaxation is 0.37 eV (0.35 eV).", "VASP finds no donor level, and the states that our DFT code repeated give none.", "The repeat doesn't remove any doubt that the notes give."], "run_times": {"this_calculation": ["Our DFT code, r²SCAN+rVV10 single point, 3 runs (50 atoms, 1 k-point): from 59 s to 93 s (charged cell) on 4 vCPUs (Intel Xeon), summing to 4.0 min.", "pydefect, finite-size charge corrections, 2 runs: 2 s each on 4 vCPUs (Intel Xeon).", "Our DFT code, r²SCAN+rVV10 single point with band energies, 2 runs (10 atoms, 48 k-points): 32 s (bands at 4 k-points) and 41 s (bands at 15 k-points) on 4 vCPUs (Intel Xeon).", "Our DFT code, r²SCAN+rVV10 single point with band energies (10 atoms, 48 k-points, bands at 26 k-points): 10 s on 16 vCPUs (Intel Xeon).", "Together these used 24 vCPU-minutes."]}}], "notes_on_the_results": {"notes": ["Charges from +1 to −1 were calculated, in a supercell of 50 atoms whose images lie 12.5 Å apart. There, at one mean-value k-point, away from Γ, VASP relaxed ten defect structures with PBEsol, and then, with r²SCAN+rVV10, the best at each charge that the defect held. A relaxation stops, often at its first step in the second functional, once it is predicted to gain under 4 meV more in the first or 8 meV in the second, and that gain is counted. One that runs out of steps may have up to 50 meV left. The size correction (after Kumagai and Oba) uses a static permittivity of 6.2 to 8.0 by axis. Of two sites it is on the one that is lowest at a charge of −1, by 0.03 eV in PBEsol. Its other charges were started only there, and on another site its levels may differ.", "Aligned by the mean electrostatic potential, HSE06's valence-band top lies 0.19 eV below r²SCAN+rVV10's, and its conduction-band bottom 0.18 eV above r²SCAN+rVV10's, whose gap is 1.61 eV with the supercell's settings. These values leave out spin–orbit coupling, which narrows the ground state's gap by 0.28 eV. Unless it is said below, a deep level stays put while those edges move, so its depth changes by that edge's shift.", "At the level (0/−1) the hole is localised on a pair of Bi that were 4.73 Å apart. Its energy is taken from the orbital that it empties, in the distorted cell with that orbital filled, since r²SCAN would spread it out, and moves with the valence-band top from r²SCAN to HSE06. It isn't known whether the defect can turn positive, since no starting structure put a second hole into the first one's distortion.", "At a charge of −1, it has 2 Bi at 2.85 Å and 1 I at 2.94 Å, where Sr had 2 Bi at 3.28 Å and 4 I at 3.32 to 3.41 Å (of which 3 I are now 3.84 to 4.00 Å away), and lies 0.8 Å off the site. At a charge of 0 the defect has the localised hole. It is shared by two Bi, which close from 4.73 to 4.44 Å and hold 39% and 29% of its orbital.", "These energies put the crystal 7 meV per atom above its competing phases of other formulas, which is within the functional's error, so it is taken as level with them, which narrows the chemical potentials' range or fixes them.", "At a charge of 0 the defect can capture an electron from the conduction-band bottom, which frees 1.42 eV. The atoms then move, by 5.2 amu^½ Å in mass-weighted distance, and give 0.35 eV to phonons, so the emission peaks at 1.07 eV. Of that relaxation, 0.13 eV is the correction for the cell's size, mostly for the ions' polarisation beyond it. The motion and its forces are only those within the cell. By the forces that set off that motion, the phonons' mean energy is 16 meV, and so the Huang–Rhys factor is 22. That makes the band 0.18 eV wide at half its height in the cold, and 0.32 eV at 300 K. The two states' parabolas cross 0.81 eV up, which is the classical barrier to capture without light. Any error in HSE06's gap passes into these energies. Stiff modes rule the phonons' mean energy, so the Huang–Rhys factor is a lower bound. In our tests in GaN, this method's emission peaks were 0.15 to 0.9 eV too low.", "These further numbers aren't settled. A state at a charge of +1 isn't counted, since this method can't put a further, loosely held hole on the same footing as the trapped first one. If it is counted, then by r²SCAN+rVV10's own states, at +1, 0 and −1, without the trapped one, (+1/−1) lies 0.20 eV above the valence-band top.", "I₂ is taken as no richer than at 1000 K and 1 bar, and all else is at 0 K. With the Fermi level less than 0.45 eV below the conduction-band bottom its energy is below zero, so it would form until it had pushed the Fermi level back."]}, "run_times": {"this_property": ["Our DFT code, r²SCAN single point, 2 runs (10 atoms): 7 s (24 k-points) and 32 s (96 k-points) on 4 vCPUs.", "Our DFT code, r²SCAN single point with band energies (10 atoms, 24 k-points, bands at 74 k-points): 14 s on 16 vCPUs (Intel Xeon).", "Our DFT code, r²SCAN single point with band energies, 2 runs (10 atoms): 13 s (48 k-points, bands at 4 k-points) and 30 s (24 k-points, bands at 37 k-points) on 4 vCPUs (Intel Xeon).", "Our DFT code, HSE06 single point with band energies (10 atoms, 30 k-points, bands at 2 k-points): 2.5 min on 16 vCPUs (Intel Xeon).", "Our DFT code, r²SCAN DFPT Γ-point phonons, permittivity and Born charges with their ground state (10 atoms, 36 k-points, further k-points of its own for the field's response): 2.2 min on 16 vCPUs (Intel Xeon).", "pydefect, finite-size charge corrections, 16 runs: 2 to 4 s each on 4 vCPUs, summing to 40 s.", "Its runs, timed or not, include those on the perfect crystal, and any on an element, but not those behind its hull of competing phases."]}}